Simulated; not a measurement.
{"formula": "BaNbF7", "space_group": "Pa-3", "property": "spin–orbit splittings at the band edges", "method": {"name": "r²SCAN with spin–orbit coupling", "program": "dft", "known_error": "In our tests on 11 semiconductors with no atom heavier than tellurium, r²SCAN's split-off energies were typically 5% under the measured ones (in Carrier and Wei, arXiv:cond-mat/0403409), while its gaps are usually too narrow, and its spin splittings have had only one test against measurement (Sakano et al., arXiv:1205.3005)."}, "notes": ["The bands, and so the gap, were made self-consistent with spin–orbit coupling, with no atom moved.", "The crystal has an inversion, which with time reversal keeps every level twofold, so no band's spins are split.", "Coordinates of k are in the reciprocal axes of the conventional cell.", "The remaining notes are on the crystal's structure and ground state.", "The gap of a halide in r²SCAN is typically 25 to 35% too narrow, by our tests."], "values": {"r²SCAN_gap_without_the_coupling_eV": 5.63, "r²SCAN_gap_with_the_coupling_eV": 5.62, "valence_top_at": "near k = (0.25, 0.25, 0.25)", "conduction_bottom_at": "near k = (0.33, 0, 0)", "valence_spin_splitting_meV": 0, "valence_spin_splitting_coefficient_α_eV_Å": 0, "conduction_spin_splitting_meV": 0, "conduction_spin_splitting_coefficient_α_eV_Å": 0}, "structure": {"cell": {"a": 9.902}, "sites": [["Ba", "4a", 0, 0, 0], ["Ba", "4b", 0.5, 0.5, 0.5], ["Nb", "8c", 0.2231, 0.2231, 0.2231], ["F", "8c", 0.3352, 0.3352, 0.3352], ["F", "24d", 0.0522, 0.117, 0.2555], ["F", "24d", 0.1001, 0.1355, 0.7738]], "relaxed_in": "r²SCAN", "starting_structure": "a guess, made by putting other elements into another crystal's structure, and relaxing or resizing it with learned potentials"}, "ground_state": {"method": "r²SCAN", "program": "dft", "energy_above_hull_meV_per_atom": 0, "magnetic_order": "none"}, "notes_on_the_results": {"notes": ["Without the coupling, neither edge is a threefold level that lies clear of the other bands, so no split-off energy is given."]}, "run_times": {"this_property": ["r²SCAN+SOC single point with band energies (72 atoms, 3×3×3 k-mesh, with a search for the band edges over many further k-points): 50 s on 16 vCPUs (AMD EPYC)."]}}